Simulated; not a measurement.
{"material": "amorphous InGaZnO₄", "defect": "Nb in place of Zn", "method": "These results are calculated by density functional theory, in the hybrid HSE06 unless a key names another functional. The film is modelled by 6 periodic cells, with no surface, which were chosen from 8 for a low energy and a wide gap. First the learned potential PET-MAD-S 1.6 quenched them from the melt at about 60 K/ps, with springs to keep hot anions from pairing. r²SCAN then aged each by keeping whichever of over 100 local disturbances lowered it, and r²SCAN+rVV10 relaxed it to zero stress. Plain r²SCAN then relaxed its atoms once more. Each site is a random Zn atom of a cell. The film only relaxes about the defect, and isn't melted or annealed with it, so an impurity that was there during growth may be bonded otherwise. Our plane-wave PAW DFT code relaxed each charge at fixed volume and spin, first in r²SCAN (500 eV) from distorted starts and from the neighbouring charges' structures, and then in HSE06 (450 eV) from the best of those, at the k-point (¼, ¼, ¼), with Γ too for the band edges. Spin–orbit coupling and zero-point motion are left out. Charged cells have Kumagai and Oba's correction, and vertical levels that of Gake et al., both in our own code, with the film's dielectric constants from perturbation theory in r²SCAN, at Γ in one to three of its cells. A carrier that is trapped away from the defect gets a point charge of its own, even in a neutral cell. Where such a neutral has one pair and no spin, the defect's point charge is shifted by the dipole of the ions' moves. With a distant carrier the correction is rough, and can be off by more than the error stated below.", "known_error": "In our tests, mostly on vacancies, H and main-group guests in oxides and nitrides, a site's thermodynamic level in HSE06 moved by 0.05 eV in VASP at the same structures (root mean square), by 0.2 in a cell four times as large, and by 0.2 with 60% more starts, which moved a mean of six sites by 0.1. Most hardly moved, and a few by 1 eV or more. Those starts moved HSE06's vertical levels by 0.4 eV, and formation energies in both HSE06 and r²SCAN by 0.2, apart from two sites in Si₃N₄. Where we compared them, HSE06's gaps of such cells lay from about 1.5 eV under measured ones (SiO₂ and AlN) to about 1 over (Nb₂O₅), so whether a level near an edge is in a real film's gap isn't settled.", "check_against_measurements": "In HSE06, eleven vertical levels in amorphous oxides were 0.9 eV from measured absorption, photoemission and detrapping energies (root mean square), which misses our bar of 0.6, though an absorption also has the attraction that these leave out. The error in a change was 1.2 eV, against 2.1 for predicting none. HSE06's thermodynamic levels in two silicate glasses failed against redox potentials in melts: under 80% of pairs were in order, and changes were worse than predicting none. A melt compensates each charge and these cells don't, and the errors follow the defect's charge, by about 1 eV for each unit.", "definitions": "A level is the Fermi level at which two relaxed charges are equal in energy, whatever barrier lies between them. A vertical level keeps the atoms of its first charge, and has no attraction between electron and hole. Each method's edges are its own highest filled and lowest empty levels of the same cell with nothing added. They can be tail states, and they and the film's own traps can lie on the miscoordinated atoms that a fast quench leaves. U is the level at which a charge gains an electron less that at which it loses one. It is given only at sites where every carrier is on or beside the defect, and the spin on the Nb changes in both steps with no bond between anions made or broken, so its mean needn't be the difference of the mean levels. A carrier counts as spread if under about half of it lies in a sphere of 15 atoms' volume. So small a cell can't hold a shallow, hydrogen-like state. A state with no unpaired electron is spin-restricted. Each method has its own state of each charge, which is the lowest that it found before any correction, except that one with a spread carrier has to be 0.7 eV lower to count, and one with a carrier trapped elsewhere 0.5 eV. Charges that weren't tried can be lower, as the film itself can trap further carriers. A bond is any contact within 0.45 Å of the covalent radii's sum that no third atom bridges at over 80°. But two cations, or two anions, that have two N or O neighbours in common count as bonded only if they share a filled orbital near the gap. Formation energies have the Fermi level at the method's own valence edge, and exchange atoms with bcc Nb and hcp Zn. They leave out what the glass itself gained, where undoing the defect shows a gain. If the Nb held all the change, its formal valence would be the charge plus 2. An atom's spin or share is that in its Voronoi cell. Where a state lists contacts between the film's cations, two that have an N or O neighbour in common appear only if they share a filled orbital near the gap. A real bond can be missing from that list.", "charges_tried": ["+3", "+2", "+1", "0"], "site": "1 of 6", "place_angstrom": [2.89, 9.17, 4.14], "bonds_of_the_Zn_that_was_there_in_r2scan": "O at 1.93, O at 1.96, O at 2.01, O at 2.07 Å", "the_host_cells_atoms_by_number_of_bonds_in_r2scan": {"Ga": {"4": 6, "5": 8, "6": 1}, "In": {"5": 6, "6": 9}, "O": {"2": 1, "3": 20, "4": 38, "5": 1}, "Zn": {"4": 11, "5": 3, "6": 1}}, "structure_before_relaxing_made_from_the_r2scan_host": {"lattice_angstrom": [[10.942, -0.154, -0.306], [-0.154, 10.827, 0.158], [-0.302, 0.157, 10.75]], "positions_angstrom": {"Ga1": [3.92, 10.62, 8.98], "Ga2": [4.67, 2.75, 1.48], "Ga3": [8.18, 0.43, 5.32], "Ga4": [5.01, 9.77, 6.33], "Ga5": [0.41, 10.18, 9.8], "Ga6": [4.98, 7.7, 8.51], "Ga7": [7.88, 6.59, 10.1], "Ga8": [2.89, 10.76, 1.01], "Ga9": [5.82, 5.01, 3.67], "Ga10": [0.45, 5.38, 10.34], "Ga11": [8.26, 3.6, 6.56], "Ga12": [8.92, 6.56, 2.73], "Ga13": [6.26, 7.88, 3.9], "Ga14": [7.44, 6.81, 6.64], "Ga15": [8.37, 9.06, 1.46], "In16": [-0.2, 1.94, 5.29], "In17": [5.55, 2.37, 5.08], "In18": [5.66, 10.84, 2.97], "In19": [5.35, 5.43, 0.11], "In20": [1.69, 7.91, 7.05], "In21": [1.86, 0.28, 6.72], "In22": [2.35, 1.67, 3.27], "In23": [3.07, 6.03, 2.58], "In24": [0.12, 4.09, 2.6], "In25": [2.75, 7.51, -0.29], "In26": [2.45, 4.02, 5.53], "In27": [0.57, 8.9, 2.4], "In28": [7.82, 9.44, 8.82], "In29": [8.68, 3.73, 10.2], "In30": [10.15, 1.23, 0.97], "O31": [9.84, 9.07, 9.24], "O32": [10.08, 5.34, 3.38], "O33": [4.79, 6.64, 4.02], "O34": [7.09, 9.92, 10.76], "O35": [3.82, 6.34, 9.24], "O36": [3.52, 3.52, 7.54], "O37": [9.29, 3.31, 8.1], "O38": [1.39, 9.42, 11.23], "O39": [9.79, 8.13, 3.26], "O40": [4.58, 4.26, 5.17], "O41": [9.6, 5.67, 9.81], "O42": [1.33, 4.12, 9.21], "O43": [6.87, 3.57, 4.03], "O44": [8.33, 0.29, 7.45], "O45": [0.33, 1.56, 7.42], "O46": [2.93, 1.9, 1.26], "O47": [1.66, 6.07, 0.93], "O48": [4.3, 7.04, 1.15], "O49": [4.81, 9.42, 4.46], "O50": [6.53, 3.07, 7.01], "O51": [3.78, 11.0, 7.17], "O52": [2.11, 4.25, 3.4], "O53": [8.77, 2.26, 5.42], "O54": [2.21, -0.34, 2.62], "O55": [9.93, 10.03, 1.48], "O56": [2.04, 1.89, 5.3], "O57": [8.43, 5.36, 6.09], "O58": [6.29, 0.52, 5.81], "O59": [7.02, 4.96, 10.36], "O60": [2.82, 0.84, 9.75], "O61": [5.72, 6.28, 7.21], "O62": [6.14, 7.41, 10.08], "O63": [4.22, 3.69, 10.53], "O64": [6.76, 8.94, 2.45], "O65": [2.45, 5.96, 6.43], "O66": [1.06, 6.87, 9.0], "O67": [7.18, 8.17, 5.47], "O68": [4.83, 4.52, 2.15], "O69": [5.95, 9.24, 7.88], "O70": [6.26, 1.79, 1.43], "O71": [7.18, 6.3, 3.23], "O72": [4.48, 1.68, 3.42], "O73": [1.47, 9.47, 5.53], "O74": [0.13, 1.08, 10.25], "O75": [8.47, 7.42, 11.72], "O76": [7.66, 0.65, 3.5], "O77": [-0.36, 7.47, 6.56], "O78": [9.75, 10.63, 5.23], "O79": [3.97, 8.96, 9.68], "O80": [1.44, 9.65, 8.36], "O81": [11.18, 1.84, 2.84], "O82": [5.44, 1.08, 9.13], "O83": [4.58, 10.18, 1.33], "O84": [0.31, 4.06, 5.92], "O85": [2.0, 7.68, 3.3], "O86": [8.15, 7.33, 8.29], "O87": [9.11, 3.06, 1.6], "O88": [3.84, 8.24, 6.88], "O89": [8.72, 1.49, -0.64], "O90": [0.32, 3.55, 0.58], "Zn91": [0.23, 3.51, 7.78], "Zn92": [1.79, 2.4, -0.31], "Zn93": [9.68, 1.3, 8.42], "Zn94": [5.19, 4.44, 7.19], "Zn95": [7.72, 2.47, 2.73], "Zn96": [6.65, 0.99, 10.67], "Zn97": [2.66, 5.19, 8.29], "Zn98": [6.65, 1.21, 7.69], "Zn99": [10.31, 8.85, 5.02], "Zn100": [5.57, 8.6, 0.63], "Zn101": [10.29, 5.62, 5.32], "Zn102": [4.0, 2.49, 9.1], "Zn103": [4.2, 6.64, 5.83], "Zn104": [10.15, 7.34, 8.29], "Nb105": [2.89, 9.17, 4.14]}}, "gap_in_hse06_ev": 2.77, "gap_in_r2scan_ev": 1.57, "levels": [{"charges": "+3/+2", "above_valence_edge_in_hse06_ev": 2.94, "below_conduction_edge_in_hse06_ev": -0.17, "notes_on_hse06": ["Here it lies above the conduction edge, so charge +2 is at best metastable.", "Here a carrier lies mainly on the film's atoms beyond the defect's first neighbours at charge +2, in a trap that the film has anyway or that the defect made."]}, {"charges": "+2/+1", "above_valence_edge_in_hse06_ev": 2.8, "below_conduction_edge_in_hse06_ev": -0.03, "notes_on_hse06": ["Here it lies above the conduction edge, so charge +1 is at best metastable.", "Here a carrier lies mainly on the film's atoms beyond the defect's first neighbours at charge +2 and +1, in a trap that the film has anyway or that the defect made."]}, {"charges": "+1/0", "above_valence_edge_in_hse06_ev": null, "below_conduction_edge_in_hse06_ev": null, "notes_on_hse06": ["Here there is no value, as a carrier is spread over the cell at charge 0."]}, {"charges": "+3/+1", "above_valence_edge_in_hse06_ev": 2.87, "below_conduction_edge_in_hse06_ev": -0.1, "notes_on_hse06": ["Here it lies above the conduction edge, so charge +1 is at best metastable.", "Here a carrier lies mainly on the film's atoms beyond the defect's first neighbours at charge +1, in a trap that the film has anyway or that the defect made."]}], "states_in_hse06": [{"charge": "+3", "unpaired_electrons": 0, "lowest_of_the_charges_tried_at_fermi_levels": "throughout the gap", "formation_energy_in_r2scan_ev": -7.72, "correction_included_in_hse06_ev": 1.48, "bonds_of_the_added_Nb": "O at 1.80, O at 1.83, O at 1.84, O at 1.91 Å", "other_minima": [{"uncorrected_energy_over_this_in_hse06_ev": 0.09, "unpaired_electrons": 0}], "unpaired_electrons_tried_in_either_method": [0], "starts": {"HSE06": 3, "r²SCAN": 7}, "largest_force_ev_per_angstrom": 0.013, "relaxed_positions_of_atoms_that_moved_over_0.15_angstrom": {"Ga1": [4.29, 10.54, 8.87], "Ga2": [4.66, 2.75, 1.3], "Ga3": [8.22, 0.43, 4.95], "Ga4": [5.2, 9.57, 6.26], "Ga5": [0.47, 10.31, 9.65], "Ga8": [2.9, 10.84, 0.75], "Ga9": [5.69, 4.8, 3.69], "Ga10": [0.37, 5.57, 10.32], "Ga12": [8.75, 6.54, 2.73], "Ga13": [6.18, 7.62, 3.85], "Ga15": [8.23, 9.5, 2.22], "In17": [5.4, 2.2, 5.17], "In18": [5.52, 10.83, 2.91], "In21": [2.11, 0.52, 6.9], "In22": [2.37, 1.88, 3.19], "In24": [-0.03, 4.11, 2.69], "In27": [-0.11, 8.34, 1.11], "In28": [7.8, 9.44, 9.15], "In30": [10.2, 1.1, 1.04], "O31": [9.93, 8.98, 9.56], "O32": [10.1, 5.53, 3.38], "O33": [4.67, 6.5, 4.04], "O34": [7.12, 9.95, 11.1], "O38": [1.41, 9.54, 11.11], "O39": [8.93, 8.22, 3.5], "O41": [9.54, 5.67, 9.57], "O42": [1.24, 4.26, 9.22], "O43": [6.75, 3.34, 4.02], "O44": [8.44, 0.11, 7.68], "O47": [1.24, 6.58, 0.96], "O48": [4.18, 6.94, 1.15], "O49": [4.44, 9.52, 4.43], "O50": [6.52, 2.93, 6.9], "O51": [4.0, 11.02, 7.05], "O53": [8.79, 2.21, 5.28], "O55": [9.96, 9.91, 1.65], "O58": [6.47, 0.33, 5.57], "O60": [2.96, 0.74, 9.49], "O61": [5.68, 6.18, 7.34], "O64": [6.44, 8.85, 2.55], "O67": [6.6, 8.11, 5.59], "O69": [5.91, 9.34, 8.05], "O71": [7.04, 6.09, 3.19], "O73": [1.59, 9.58, 5.5], "O75": [8.7, 7.25, 11.71], "O76": [7.81, 0.31, 3.07], "O80": [1.26, 9.72, 8.13], "O82": [5.62, 1.12, 9.09], "O83": [4.43, 10.12, 1.33], "O90": [0.32, 3.84, 0.65], "Zn92": [1.68, 2.62, -0.25], "Zn95": [7.63, 2.49, 2.6], "Zn98": [6.83, 1.1, 7.59], "Zn99": [10.07, 8.78, 4.97], "Nb105": [2.59, 9.33, 3.98]}}, {"charge": "+2", "unpaired_electrons": 1, "carriers": "some trapped elsewhere in the film", "correction_included_in_hse06_ev": 0.81, "bonds_of_the_added_Nb": "O at 1.79, O at 1.84, O at 1.84, O at 1.91 Å", "atoms_with_most_spin": [{"atom": "In27", "spin": 0.37, "from_the_added_atom_angstrom": 4.0, "bonds": "O at 2.11, O at 2.19, O at 2.23, O at 2.32 Å"}], "other_minima": [{"uncorrected_energy_over_this_in_hse06_ev": -0.09, "unpaired_electrons": 1, "carriers": "some spread over the cell"}, {"uncorrected_energy_over_this_in_hse06_ev": 0.29, "unpaired_electrons": 1}], "unpaired_electrons_tried_in_either_method": [1], "starts": {"HSE06": 6, "r²SCAN": 10}, "largest_force_ev_per_angstrom": 0.039, "relaxed_positions_of_atoms_that_moved_over_0.15_angstrom": {"Ga1": [4.28, 10.55, 8.88], "Ga2": [4.66, 2.76, 1.32], "Ga3": [8.21, 0.43, 5.0], "Ga4": [5.19, 9.58, 6.28], "Ga8": [2.9, 10.83, 0.75], "Ga9": [5.72, 4.81, 3.71], "Ga13": [6.21, 7.62, 3.87], "Ga15": [8.2, 9.57, 2.27], "In17": [5.39, 2.2, 5.19], "In18": [5.49, 10.85, 2.93], "In21": [2.09, 0.53, 6.95], "In22": [2.35, 1.88, 3.2], "In27": [-0.18, 8.45, 1.28], "In28": [7.79, 9.42, 9.18], "O31": [9.9, 8.97, 9.62], "O32": [10.13, 5.55, 3.37], "O33": [4.71, 6.49, 4.06], "O34": [7.09, 9.96, 11.12], "O38": [1.44, 9.52, 11.1], "O39": [8.95, 8.26, 3.49], "O41": [9.6, 5.67, 9.65], "O43": [6.76, 3.34, 4.06], "O44": [8.43, 0.1, 7.7], "O49": [4.42, 9.55, 4.46], "O50": [6.51, 2.94, 6.93], "O51": [3.98, 11.01, 7.06], "O55": [9.88, 10.08, 1.69], "O58": [6.45, 0.35, 5.62], "O60": [2.95, 0.77, 9.48], "O61": [5.68, 6.19, 7.33], "O64": [6.43, 8.88, 2.59], "O67": [6.61, 8.14, 5.6], "O69": [5.9, 9.35, 8.06], "O71": [7.08, 6.09, 3.23], "O75": [8.61, 7.27, 11.71], "O76": [7.76, 0.35, 3.13], "O80": [1.21, 9.72, 8.13], "O82": [5.61, 1.12, 9.11], "O85": [2.2, 7.67, 3.4], "Zn92": [1.71, 2.53, -0.31], "Zn98": [6.84, 1.11, 7.62], "Zn99": [10.11, 8.78, 4.98], "Nb105": [2.58, 9.31, 3.99]}}, {"charge": "+1", "unpaired_electrons": 0, "carriers": "some trapped elsewhere in the film", "correction_included_in_hse06_ev": 0.35, "bonds_of_the_added_Nb": "O at 1.80, O at 1.86, O at 1.86, O at 1.98, O at 2.20 Å", "trapped_pairs": [{"what": "a pair of electrons", "mainly_on": [{"atom": "In27", "share": 0.44, "from_the_added_atom_angstrom": 3.4, "bonds": "O at 2.23, O at 2.38 Å"}]}], "other_minima": [{"uncorrected_energy_over_this_in_hse06_ev": 0.07, "unpaired_electrons": 0, "carriers": "some spread over the cell"}, {"uncorrected_energy_over_this_in_hse06_ev": 0.09, "unpaired_electrons": 0}], "unpaired_electrons_tried_in_either_method": [0, 2], "starts": {"HSE06": 6, "r²SCAN": 15}, "largest_force_ev_per_angstrom": 0.038, "relaxed_positions_of_atoms_that_moved_over_0.15_angstrom": {"Ga1": [4.35, 10.51, 8.75], "Ga3": [8.2, 0.5, 4.96], "Ga4": [5.26, 9.64, 6.14], "Ga6": [5.06, 7.6, 8.63], "Ga8": [3.02, 10.84, 0.54], "Ga9": [5.81, 4.86, 3.7], "Ga13": [6.5, 7.64, 3.81], "Ga15": [8.31, 9.07, 1.75], "In16": [-0.11, 1.84, 5.37], "In17": [5.4, 2.22, 5.12], "In18": [5.59, 10.84, 2.81], "In21": [2.13, 0.64, 7.15], "In23": [3.17, 5.87, 2.53], "In27": [0.37, 8.51, 1.98], "In28": [7.83, 9.44, 8.99], "O31": [9.83, 8.94, 9.44], "O32": [10.23, 5.48, 3.36], "O33": [4.94, 6.52, 4.04], "O38": [1.54, 9.56, 11.08], "O39": [8.88, 8.15, 3.53], "O43": [6.79, 3.38, 4.08], "O44": [8.43, 0.2, 7.65], "O46": [2.89, 1.75, 1.13], "O49": [4.63, 9.71, 4.34], "O51": [3.98, 11.04, 6.98], "O54": [2.4, -0.48, 2.88], "O55": [9.85, 10.04, 1.68], "O57": [8.3, 5.4, 6.03], "O58": [6.48, 0.45, 5.7], "O60": [3.01, 0.81, 9.32], "O64": [6.54, 8.86, 2.45], "O67": [6.73, 8.2, 5.56], "O71": [7.2, 6.03, 3.13], "O73": [1.27, 9.4, 5.45], "O76": [7.68, 0.56, 3.2], "O79": [3.89, 8.89, 9.46], "O80": [1.23, 9.74, 8.17], "O82": [5.64, 1.09, 9.05], "O83": [4.62, 10.24, 1.08], "O85": [2.43, 7.49, 3.65], "O88": [3.6, 8.46, 6.26], "Zn91": [0.12, 3.65, 7.77], "Zn92": [1.67, 2.5, -0.28], "Zn98": [6.87, 1.24, 7.59], "Zn99": [10.14, 8.81, 4.9], "Zn102": [4.16, 2.46, 9.07], "Nb105": [2.75, 9.12, 4.34]}}, {"charge": "0", "unpaired_electrons": 1, "carriers": "some spread over the cell", "bonds_of_the_added_Nb": "O at 1.79, O at 1.86, O at 1.86, O at 1.97, O at 2.19 Å", "atoms_with_most_spin": [{"atom": "In17", "spin": 0.05, "from_the_added_atom_angstrom": 4.7, "bonds": "O at 2.10, O at 2.12, O at 2.14, O at 2.17, O at 2.28 Å"}], "other_minima": [{"uncorrected_energy_over_this_in_hse06_ev": 0.09, "unpaired_electrons": 1}, {"uncorrected_energy_over_this_in_hse06_ev": 0.19, "unpaired_electrons": 1}], "unpaired_electrons_tried_in_either_method": [1, 3], "starts": {"HSE06": 4, "r²SCAN": 13}, "largest_force_ev_per_angstrom": 0.036, "relaxed_positions_of_atoms_that_moved_over_0.15_angstrom": {"Ga1": [4.36, 10.51, 8.74], "Ga3": [8.2, 0.5, 4.95], "Ga4": [5.26, 9.64, 6.14], "Ga6": [5.05, 7.6, 8.63], "Ga8": [3.02, 10.84, 0.54], "Ga9": [5.82, 4.87, 3.71], "Ga13": [6.54, 7.65, 3.81], "Ga15": [8.3, 9.08, 1.73], "In16": [-0.11, 1.84, 5.37], "In17": [5.36, 2.22, 5.13], "In18": [5.59, 10.85, 2.81], "In21": [2.14, 0.69, 7.18], "In23": [3.18, 5.87, 2.52], "In27": [0.38, 8.53, 2.0], "In28": [7.83, 9.44, 8.98], "O31": [9.83, 8.95, 9.43], "O32": [10.24, 5.49, 3.36], "O33": [4.97, 6.54, 4.04], "O38": [1.54, 9.56, 11.07], "O39": [8.85, 8.15, 3.53], "O43": [6.78, 3.37, 4.09], "O44": [8.44, 0.21, 7.65], "O45": [0.36, 1.7, 7.49], "O46": [2.88, 1.74, 1.12], "O49": [4.63, 9.73, 4.34], "O51": [3.99, 11.04, 6.98], "O54": [2.4, -0.49, 2.87], "O55": [9.84, 10.05, 1.67], "O57": [8.29, 5.41, 6.01], "O58": [6.48, 0.44, 5.69], "O60": [3.02, 0.81, 9.32], "O64": [6.54, 8.87, 2.45], "O67": [6.74, 8.22, 5.56], "O71": [7.21, 6.02, 3.11], "O72": [4.45, 1.73, 3.28], "O73": [1.26, 9.37, 5.43], "O76": [7.69, 0.56, 3.18], "O79": [3.88, 8.89, 9.45], "O80": [1.23, 9.76, 8.15], "O82": [5.64, 1.1, 9.05], "O83": [4.62, 10.25, 1.07], "O85": [2.46, 7.49, 3.64], "O88": [3.61, 8.46, 6.24], "Zn91": [0.11, 3.66, 7.77], "Zn92": [1.67, 2.51, -0.29], "Zn98": [6.87, 1.24, 7.58], "Zn99": [10.13, 8.8, 4.9], "Zn102": [4.17, 2.47, 9.07], "Nb105": [2.75, 9.12, 4.34]}}]}